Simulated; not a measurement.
{"series": "On oxides, a metal atom takes 3 Me₂amd", "what_changes": "the surface", "about": "These values are gathered from the members' own records, and the series may have further members that aren't given here. A pair of members is compared in the methods that have both. The methods disagree on it if two put it in opposite orders, each by more than any stated margin, and it's otherwise too close to tell if one is within that margin. Signs are counted likewise. A percentage is null where the mean size is within the margin. Agreement between methods doesn't show that they're right.", "quantities": [{"quantity": "the energy to take up the last ligand from its acid, in eV", "methods_and_checks": ["A model of a step in thermal atomic layer etching. Materials and reagents are varied systematically, so this pair needn't be a known or workable etch. Each value is the energy of its equation's right side less the left, so a large positive one is a very unfavourable step. What isn't in square brackets is a gas. Each gas is the one written molecule, though some would condense or form dimers, as those of Al and Ga do strongly. Plane-wave PAW DFT, with no zero-point terms. Learned potentials proposed the structures, r²SCAN+rVV10 converged them, and any other method is a single point on those. RPBE has no dispersion term, so can put a state that dispersion binds, as it does a large adsorbed molecule, far too high. This sort missed our check against whether acetylacetone etches oxide powders continuously, a little or not at all, which tests only an order. Over 9 cases, the energy of an atom's whole removal from one flat face in r²SCAN+rVV10 put 7 of 20 like pairs (35%) in the measured order, where the mark was 75% and chance gives 50%. So these energies alone don't tell which oxides an acid etches. No other acid was tested. Split afterwards, 4 of 6 pairs of one valence were right, but only 3 of the other 14. The likely reason is that these energies lack the entropy of the gas that is used up, and so favour a metal that takes more ligands. With two or more ligands on the atom, one search alone can miss a far lower form. "], "members": [{"member": "amorphous SiO₂ with 1.4 free OH per nm²", "note": "[Si with 2 Me₂amd, 2 H] + H(Me₂amd) → [Si with 3 Me₂amd, 3 H]. With 2 Me₂amd, 1 of the surface's own O has changed site. That state's energy includes this, on which the methods can differ much. With 2 Me₂amd, the Si atom has moved 2.8 Å from its site, and is already partly removed. On the surface SiC₁₂H₂₇N₆ is held as a cation, with a Bader charge of +0.9. With 3 Me₂amd, 1 proton lies under the surface, and no way there was calculated. So that state's energy isn't that of binding on top. With 3 Me₂amd, 1 of the surface's own O has changed site. That state's energy includes this, on which the methods can differ much. With 3 Me₂amd, the Si atom has moved 5.0 Å from its site, and is already partly removed. Me₂amd is N,N'-dimethylacetamidinate. By a learned potential, the surface with 2 Me₂amd on its Si atom and 2 H on its O atoms is metastable by about 0.2 eV. The reacting Si is in a strained three-membered ring, so it's probably more reactive than most of a silica surface. The whole face can rebuild to a lower form. Its own record lists a doubt.", "r²SCAN+rVV10": -0.66, "HSE06-D3(BJ)": -0.82, "rev-vdW-DF2": -0.71, "RPBE": 0.21, "ωB97M-V": -0.7}, {"member": "bare amorphous Al₂O₃", "note": "[Al with 2 Me₂amd, 2 H] + H(Me₂amd) → [Al with 3 Me₂amd, 3 H]. With 2 Me₂amd, 1 proton lies under the surface, and no way there was calculated. So that state's energy isn't that of binding on top. With 2 Me₂amd, 1 of the surface's own O has changed site. That state's energy includes this, on which the methods can differ much. With 3 Me₂amd, the Al atom has moved 3.2 Å from its site, and is already partly removed. Me₂amd is N,N'-dimethylacetamidinate. By a learned potential, the surface with 3 Me₂amd on its Al atom and 3 H on its O atoms is metastable by about 0.5 eV. Its own record lists a doubt.", "r²SCAN+rVV10": -0.48, "HSE06-D3(BJ)": -0.46, "rev-vdW-DF2": -0.45, "RPBE": 0.4, "ωB97M-V": -0.46}, {"member": "bare amorphous HfO₂", "note": "[Hf with 2 Me₂amd, 2 H] + H(Me₂amd) → [Hf with 3 Me₂amd, 3 H]. With 2 Me₂amd, 1 of the surface's own O has changed site. That state's energy includes this, on which the methods can differ much. With 3 Me₂amd, the Hf atom has moved 3.0 Å from its site, and is already partly removed. Me₂amd is N,N'-dimethylacetamidinate. By a learned potential, the surface with 2 Me₂amd on its Hf atom and 2 H on its O atoms is metastable by about 0.9 eV. Its own record lists a doubt.", "r²SCAN+rVV10": -1.03, "HSE06-D3(BJ)": -1.02, "rev-vdW-DF2": -0.98, "RPBE": -0.22, "ωB97M-V": -1.07}, {"member": "bare anatase TiO₂(101)", "note": "No reliable value was found."}, {"member": "bare bixbyite In₂O₃(111)", "note": "[In with 2 Me₂amd, 2 H] + H(Me₂amd) → [In with 3 Me₂amd, 3 H]. Me₂amd is N,N'-dimethylacetamidinate. By a learned potential, the surface with 3 Me₂amd on its In atom and 3 H on its O atoms is metastable by about 1.3 eV.", "r²SCAN+rVV10": -0.82, "HSE06-D3(BJ)": -0.82, "rev-vdW-DF2": -0.59, "RPBE": 0.72}, {"member": "bare bixbyite Sc₂O₃(111)", "note": "[Sc with 2 Me₂amd, 2 H] + H(Me₂amd) → [Sc with 3 Me₂amd, 3 H]. With 3 Me₂amd, the Sc atom has moved 2.4 Å from its site, and is already partly removed. Me₂amd is N,N'-dimethylacetamidinate. By a learned potential, the surface with 2 Me₂amd on its Sc atom and 2 H on its O atoms is metastable by about 1.9 eV.", "r²SCAN+rVV10": -0.64, "HSE06-D3(BJ)": -0.71, "rev-vdW-DF2": -0.47, "RPBE": 0.78, "ωB97M-V": -0.71}, {"member": "bare bixbyite Y₂O₃(111)", "note": "One of its states wasn't found as a sound minimum, though it may have one."}, {"member": "bare monoclinic HfO₂(-111)", "note": "[Hf with 2 Me₂amd, 2 H] + H(Me₂amd) → [Hf with 3 Me₂amd, 3 H]. With 2 Me₂amd, 1 of the surface's own O has changed site. That state's energy includes this, on which the methods can differ much. With 3 Me₂amd, the Hf atom has moved 2.8 Å from its site, and is already partly removed. Me₂amd is N,N'-dimethylacetamidinate. By a learned potential, the surface with 3 Me₂amd on its Hf atom and 3 H on its O atoms is metastable by about 0.7 eV. Its own record lists a doubt.", "r²SCAN+rVV10": -0.04, "HSE06-D3(BJ)": 0.08, "rev-vdW-DF2": 0.0, "RPBE": 0.99, "ωB97M-V": 0.05}, {"member": "bare monoclinic ZrO₂(-111)", "note": "[Zr with 2 Me₂amd, 2 H] + H(Me₂amd) → [Zr with 3 Me₂amd, 3 H]. With 2 Me₂amd, 1 of the surface's own O has changed site. That state's energy includes this, on which the methods can differ much. With 3 Me₂amd, the Zr atom has moved 2.8 Å from its site, and is already partly removed. Me₂amd is N,N'-dimethylacetamidinate. By a learned potential, the surface with 3 Me₂amd on its Zr atom and 3 H on its O atoms is metastable by about 1.1 eV. Its own record lists a doubt.", "r²SCAN+rVV10": -0.12, "HSE06-D3(BJ)": 0.01, "rev-vdW-DF2": -0.08, "RPBE": 0.84, "ωB97M-V": -0.05}, {"member": "bare rutile SnO₂(110)", "note": "[Sn with 2 Me₂amd, 2 H] + H(Me₂amd) → [Sn with 3 Me₂amd, 3 H]. With 3 Me₂amd, the Sn atom has moved 4.9 Å from its site, and is already partly removed. Me₂amd is N,N'-dimethylacetamidinate. By a learned potential, the surface with 3 Me₂amd on its Sn atom and 3 H on its O atoms is metastable by about 3.1 eV. Its own record lists a doubt.", "r²SCAN+rVV10": 0.27, "HSE06-D3(BJ)": 0.12, "rev-vdW-DF2": 0.07, "RPBE": 0.15}, {"member": "bare rutile TiO₂(110)", "note": "[Ti with 2 Me₂amd, 2 H] + H(Me₂amd) → [Ti with 3 Me₂amd, 3 H]. With 3 Me₂amd, the Ti atom has moved 4.6 Å from its site, and is already partly removed. Me₂amd is N,N'-dimethylacetamidinate. By a learned potential, the surface with 3 Me₂amd on its Ti atom and 3 H on its O atoms is metastable by about 3.0 eV. Its own record lists a doubt.", "r²SCAN+rVV10": 0.66, "HSE06-D3(BJ)": 0.61, "rev-vdW-DF2": 0.63, "RPBE": 1.34, "ωB97M-V": 0.6}, {"member": "bare α-Al₂O₃(0001)", "note": "[Al with 2 Me₂amd, 2 H] + H(Me₂amd) → [Al with 3 Me₂amd, 3 H]. With 2 Me₂amd, the Al atom has moved 2.8 Å from its site. With 3 Me₂amd, the Al atom has moved 5.6 Å from its site. Me₂amd is N,N'-dimethylacetamidinate. By a learned potential, the surface with 3 Me₂amd on its Al atom and 3 H on its O atoms is metastable by about 0.3 eV.", "r²SCAN+rVV10": -1.48, "HSE06-D3(BJ)": -1.39, "rev-vdW-DF2": -1.25, "RPBE": 0.35, "ωB97M-V": -1.52}, {"member": "bare β-Ga₂O₃(010)", "note": "[Ga with 2 Me₂amd, 2 H] + H(Me₂amd) → [Ga with 3 Me₂amd, 3 H]. With 2 Me₂amd, 1 of the surface's own O has changed site. That state's energy includes this, on which the methods can differ much. With 2 Me₂amd, the Ga atom has moved 3.6 Å from its site, and is already partly removed. With 3 Me₂amd, 1 of the surface's own O has changed site. That state's energy includes this, on which the methods can differ much. With 3 Me₂amd, the Ga atom has moved 3.7 Å from its site, and is already partly removed. Me₂amd is N,N'-dimethylacetamidinate. By a learned potential, the surface with 3 Me₂amd on its Ga atom and 3 H on its O atoms is metastable by about 0.7 eV. The whole face can rebuild to a lower form. Its own record lists a doubt.", "r²SCAN+rVV10": -1.59, "HSE06-D3(BJ)": -1.37, "rev-vdW-DF2": -1.27, "RPBE": 0.62, "ωB97M-V": -1.57}], "agreement": {"margin": 0.03, "all methods but RPBE": {"on_each_member's_sign": {"agree": 9, "disagree": 1, "too_close_to_tell": 1}, "on_each_pair's_order": {"agree": 51, "disagree": 1, "too_close_to_tell": 3}}, "all methods": {"on_each_member's_sign": {"agree": 3, "disagree": 8}, "on_each_pair's_order": {"agree": 37, "disagree": 17, "too_close_to_tell": 1}}, "HSE06-D3(BJ) against r²SCAN+rVV10": {"on_each_member's_sign": {"agree": 9, "disagree": 1, "too_close_to_tell": 1}, "on_each_pair's_order": {"agree": 52, "disagree": 0, "too_close_to_tell": 3}, "mean_difference": 0.0145, "mean_absolute_difference_as_percent_of_the_mean_size": 13.1, "mean_absolute_difference_in_changes_between_members_as_percent_of_their_mean_size": 17.1}, "rev-vdW-DF2 against r²SCAN+rVV10": {"on_each_member's_sign": {"agree": 10, "disagree": 0, "too_close_to_tell": 1}, "on_each_pair's_order": {"agree": 51, "disagree": 1, "too_close_to_tell": 3}, "mean_difference": 0.0755, "mean_absolute_difference_as_percent_of_the_mean_size": 17.8, "mean_absolute_difference_in_changes_between_members_as_percent_of_their_mean_size": 21.0}, "ωB97M-V against r²SCAN+rVV10": {"on_each_member's_sign": {"agree": 8, "disagree": 1}, "on_each_pair's_order": {"agree": 35, "disagree": 0, "too_close_to_tell": 1}, "mean_difference": -0.00556, "mean_absolute_difference_as_percent_of_the_mean_size": 6.7, "mean_absolute_difference_in_changes_between_members_as_percent_of_their_mean_size": 7.9}, "RPBE against r²SCAN+rVV10": {"on_each_member's_sign": {"agree": 3, "disagree": 8}, "on_each_pair's_order": {"agree": 37, "disagree": 17, "too_close_to_tell": 1}, "mean_difference": 1.1, "mean_absolute_difference_as_percent_of_the_mean_size": 158.5, "mean_absolute_difference_in_changes_between_members_as_percent_of_their_mean_size": 86.4}}}, {"quantity": "the energy for the atom to leave with its ligands, in eV", "methods_and_checks": ["A model of a step in thermal atomic layer etching. Materials and reagents are varied systematically, so this pair needn't be a known or workable etch. Each value is the energy of its equation's right side less the left, so a large positive one is a very unfavourable step. What isn't in square brackets is a gas. Each gas is the one written molecule, though some would condense or form dimers, as those of Al and Ga do strongly. Plane-wave PAW DFT, with no zero-point terms. Learned potentials proposed the structures, r²SCAN+rVV10 converged them, and any other method is a single point on those. RPBE has no dispersion term, so can put a state that dispersion binds, as it does a large adsorbed molecule, far too high. This sort missed our check against whether acetylacetone etches oxide powders continuously, a little or not at all, which tests only an order. Over 9 cases, the energy of an atom's whole removal from one flat face in r²SCAN+rVV10 put 7 of 20 like pairs (35%) in the measured order, where the mark was 75% and chance gives 50%. So these energies alone don't tell which oxides an acid etches. No other acid was tested. Split afterwards, 4 of 6 pairs of one valence were right, but only 3 of the other 14. The likely reason is that these energies lack the entropy of the gas that is used up, and so favour a metal that takes more ligands. With two or more ligands on the atom, one search alone can miss a far lower form. "], "members": [{"member": "bare amorphous Al₂O₃", "note": "[Al with 3 Me₂amd, 3 H] → [vacancy, 3 H] + Al(Me₂amd)₃. With 3 Me₂amd, the Al atom has moved 3.2 Å from its site, and is already partly removed. Around the vacancy, 1 of the surface's own O has changed site. That state's energy includes this, on which the methods can differ much. By a learned potential, the surface with 3 Me₂amd on its Al atom and 3 H on its O atoms is metastable by about 0.5 eV. Its own record lists a doubt.", "r²SCAN+rVV10": 3.3, "HSE06-D3(BJ)": 3.28, "rev-vdW-DF2": 3.01, "RPBE": 0.34, "ωB97M-V": 3.55}, {"member": "bare bixbyite In₂O₃(111)", "note": "[In with 3 Me₂amd, 3 H] → [vacancy, 3 H] + In(Me₂amd)₃. By a learned potential, the surface with 3 Me₂amd on its In atom and 3 H on its O atoms is metastable by about 1.3 eV.", "r²SCAN+rVV10": 3.46, "HSE06-D3(BJ)": 3.35, "rev-vdW-DF2": 2.61, "RPBE": -0.96}, {"member": "bare bixbyite Sc₂O₃(111)", "note": "[Sc with 3 Me₂amd, 3 H] → [vacancy, 3 H] + Sc(Me₂amd)₃. With 3 Me₂amd, the Sc atom has moved 2.4 Å from its site, and is already partly removed. By a learned potential, the surface with 3 Me₂amd on its Sc atom and 3 H on its O atoms is metastable by about 1.4 eV.", "r²SCAN+rVV10": 3.91, "HSE06-D3(BJ)": 4.22, "rev-vdW-DF2": 3.22, "RPBE": -0.48, "ωB97M-V": 4.17}, {"member": "bare bixbyite Y₂O₃(111)", "note": "One of its states wasn't found as a sound minimum, though it may have one."}, {"member": "bare α-Al₂O₃(0001)", "note": "[Al with 3 Me₂amd, 3 H] → [vacancy, 3 H] + Al(Me₂amd)₃. With 3 Me₂amd, the Al atom has moved 5.6 Å from its site. By a learned potential, the surface with 3 Me₂amd on its Al atom and 3 H on its O atoms is metastable by about 0.3 eV.", "r²SCAN+rVV10": 5.75, "HSE06-D3(BJ)": 5.99, "rev-vdW-DF2": 5.18, "RPBE": 2.05, "ωB97M-V": 5.99}, {"member": "bare β-Ga₂O₃(010)", "note": "[Ga with 3 Me₂amd, 3 H] → [vacancy, 3 H] + Ga(Me₂amd)₃. With 3 Me₂amd, 1 of the surface's own O has changed site. That state's energy includes this, on which the methods can differ much. With 3 Me₂amd, the Ga atom has moved 3.7 Å from its site, and is already partly removed. Around the vacancy, 1 of the surface's own O has changed site. That state's energy includes this, on which the methods can differ much. By a learned potential, the surface with 3 Me₂amd on its Ga atom and 3 H on its O atoms is metastable by about 0.7 eV. The whole face can rebuild to a lower form. Its own record lists a doubt.", "r²SCAN+rVV10": 5.07, "HSE06-D3(BJ)": 4.93, "rev-vdW-DF2": 4.34, "RPBE": 0.78, "ωB97M-V": 5.25}], "agreement": {"margin": 0.03, "all methods but RPBE": {"on_each_member's_sign": {"agree": 5, "disagree": 0}, "on_each_pair's_order": {"agree": 9, "disagree": 1}}, "all methods": {"on_each_member's_sign": {"agree": 3, "disagree": 2}, "on_each_pair's_order": {"agree": 8, "disagree": 2}}, "HSE06-D3(BJ) against r²SCAN+rVV10": {"on_each_member's_sign": {"agree": 5, "disagree": 0}, "on_each_pair's_order": {"agree": 10, "disagree": 0}, "mean_difference": 0.056, "mean_absolute_difference_as_percent_of_the_mean_size": 3.8, "mean_absolute_difference_in_changes_between_members_as_percent_of_their_mean_size": 19.2}, "rev-vdW-DF2 against r²SCAN+rVV10": {"on_each_member's_sign": {"agree": 5, "disagree": 0}, "on_each_pair's_order": {"agree": 9, "disagree": 1}, "mean_difference": -0.626, "mean_absolute_difference_as_percent_of_the_mean_size": 14.6, "mean_absolute_difference_in_changes_between_members_as_percent_of_their_mean_size": 19.7}, "ωB97M-V against r²SCAN+rVV10": {"on_each_member's_sign": {"agree": 4, "disagree": 0}, "on_each_pair's_order": {"agree": 6, "disagree": 0}, "mean_difference": 0.232, "mean_absolute_difference_as_percent_of_the_mean_size": 5.2, "mean_absolute_difference_in_changes_between_members_as_percent_of_their_mean_size": 2.9}, "RPBE against r²SCAN+rVV10": {"on_each_member's_sign": {"agree": 3, "disagree": 2}, "on_each_pair's_order": {"agree": 8, "disagree": 2}, "mean_difference": -3.95, "mean_absolute_difference_as_percent_of_the_mean_size": 91.9, "mean_absolute_difference_in_changes_between_members_as_percent_of_their_mean_size": 55.5}}}, {"quantity": "the energy of the whole removal from this site, in eV", "methods_and_checks": ["A model of a step in thermal atomic layer etching. Materials and reagents are varied systematically, so this pair needn't be a known or workable etch. Each value is the energy of its equation's right side less the left, so a large positive one is a very unfavourable step. What isn't in square brackets is a gas. Each gas is the one written molecule, though some would condense or form dimers, as those of Al and Ga do strongly. Plane-wave PAW DFT, with no zero-point terms. Learned potentials proposed the structures, r²SCAN+rVV10 converged them, and any other method is a single point on those. RPBE has no dispersion term, so can put a state that dispersion binds, as it does a large adsorbed molecule, far too high. This sort missed our check against whether acetylacetone etches oxide powders continuously, a little or not at all, which tests only an order. Over 9 cases, the energy of an atom's whole removal from one flat face in r²SCAN+rVV10 put 7 of 20 like pairs (35%) in the measured order, where the mark was 75% and chance gives 50%. So these energies alone don't tell which oxides an acid etches. No other acid was tested. Split afterwards, 4 of 6 pairs of one valence were right, but only 3 of the other 14. The likely reason is that these energies lack the entropy of the gas that is used up, and so favour a metal that takes more ligands. With two or more ligands on the atom, one search alone can miss a far lower form. "], "members": [{"member": "bare amorphous Al₂O₃", "note": "[surface] + 3 H(Me₂amd) → [vacancy, 3 H] + Al(Me₂amd)₃. Around the vacancy, 1 of the surface's own O has changed site. That state's energy includes this, on which the methods can differ much. Its own record lists a doubt.", "r²SCAN+rVV10": -1.8, "HSE06-D3(BJ)": -1.73, "rev-vdW-DF2": -1.68, "RPBE": -0.86, "ωB97M-V": -1.64}, {"member": "bare bixbyite In₂O₃(111)", "note": "[surface] + 3 H(Me₂amd) → [vacancy, 3 H] + In(Me₂amd)₃.", "r²SCAN+rVV10": -0.04, "HSE06-D3(BJ)": -0.05, "rev-vdW-DF2": 0.02, "RPBE": 0.35, "ωB97M-V": 0.02}, {"member": "bare bixbyite Sc₂O₃(111)", "note": "[surface] + 3 H(Me₂amd) → [vacancy, 3 H] + Sc(Me₂amd)₃.", "r²SCAN+rVV10": 0.85, "HSE06-D3(BJ)": 0.93, "rev-vdW-DF2": 0.88, "RPBE": 1.09, "ωB97M-V": 0.88}, {"member": "bare bixbyite Y₂O₃(111)", "note": "[surface] + 3 H(Me₂amd) → [vacancy, 3 H] + Y(Me₂amd)₃.", "r²SCAN+rVV10": 0.78, "HSE06-D3(BJ)": 0.79, "rev-vdW-DF2": 0.79, "RPBE": 0.78, "ωB97M-V": 0.82}, {"member": "bare α-Al₂O₃(0001)", "note": "[surface] + 3 H(Me₂amd) → [vacancy, 3 H] + Al(Me₂amd)₃.", "r²SCAN+rVV10": -1.08, "HSE06-D3(BJ)": -0.92, "rev-vdW-DF2": -0.98, "RPBE": -0.3, "ωB97M-V": -0.92}, {"member": "bare β-Ga₂O₃(010)", "note": "[surface] + 3 H(Me₂amd) → [vacancy, 3 H] + Ga(Me₂amd)₃. Around the vacancy, 1 of the surface's own O has changed site. That state's energy includes this, on which the methods can differ much. The whole face can rebuild to a lower form. Its own record lists a doubt.", "r²SCAN+rVV10": -2.7, "HSE06-D3(BJ)": -2.68, "rev-vdW-DF2": -2.5, "RPBE": -2.05, "ωB97M-V": -2.59}], "agreement": {"margin": 0.03, "all methods but RPBE": {"on_each_member's_sign": {"agree": 5, "disagree": 0, "too_close_to_tell": 1}, "on_each_pair's_order": {"agree": 15, "disagree": 0}}, "all methods": {"on_each_member's_sign": {"agree": 5, "disagree": 1}, "on_each_pair's_order": {"agree": 15, "disagree": 0}}, "HSE06-D3(BJ) against r²SCAN+rVV10": {"on_each_member's_sign": {"agree": 6, "disagree": 0}, "on_each_pair's_order": {"agree": 15, "disagree": 0}, "mean_difference": 0.055, "mean_absolute_difference_as_percent_of_the_mean_size": 4.8, "mean_absolute_difference_in_changes_between_members_as_percent_of_their_mean_size": 4.2}, "rev-vdW-DF2 against r²SCAN+rVV10": {"on_each_member's_sign": {"agree": 5, "disagree": 0, "too_close_to_tell": 1}, "on_each_pair's_order": {"agree": 15, "disagree": 0}, "mean_difference": 0.0867, "mean_absolute_difference_as_percent_of_the_mean_size": 7.2, "mean_absolute_difference_in_changes_between_members_as_percent_of_their_mean_size": 4.7}, "ωB97M-V against r²SCAN+rVV10": {"on_each_member's_sign": {"agree": 5, "disagree": 0, "too_close_to_tell": 1}, "on_each_pair's_order": {"agree": 15, "disagree": 0}, "mean_difference": 0.0933, "mean_absolute_difference_as_percent_of_the_mean_size": 7.7, "mean_absolute_difference_in_changes_between_members_as_percent_of_their_mean_size": 4.0}, "RPBE against r²SCAN+rVV10": {"on_each_member's_sign": {"agree": 5, "disagree": 1}, "on_each_pair's_order": {"agree": 15, "disagree": 0}, "mean_difference": 0.5, "mean_absolute_difference_as_percent_of_the_mean_size": 41.4, "mean_absolute_difference_in_changes_between_members_as_percent_of_their_mean_size": 24.8}}}, {"quantity": "the energy of the whole removal from the bulk crystal, in eV", "methods_and_checks": ["A model of a step in thermal atomic layer etching. Materials and reagents are varied systematically, so this pair needn't be a known or workable etch. Each value is the energy of its equation's right side less the left, so a large positive one is a very unfavourable step. What isn't in square brackets is a gas. Each gas is the one written molecule, though some would condense or form dimers, as those of Al and Ga do strongly. Plane-wave PAW DFT, with no zero-point terms. Learned potentials proposed the structures, r²SCAN+rVV10 converged them, and any other method is a single point on those. RPBE has no dispersion term, so can put a state that dispersion binds, as it does a large adsorbed molecule, far too high. This sort missed our check against whether acetylacetone etches oxide powders continuously, a little or not at all, which tests only an order. Over 9 cases, the energy of an atom's whole removal from one flat face in r²SCAN+rVV10 put 7 of 20 like pairs (35%) in the measured order, where the mark was 75% and chance gives 50%. So these energies alone don't tell which oxides an acid etches. No other acid was tested. Split afterwards, 4 of 6 pairs of one valence were right, but only 3 of the other 14. The likely reason is that these energies lack the entropy of the gas that is used up, and so favour a metal that takes more ligands. With two or more ligands on the atom, one search alone can miss a far lower form. "], "members": [{"member": "bare bixbyite In₂O₃(111)", "note": "[In's share of the crystal] + 3 H(Me₂amd) → In(Me₂amd)₃ + 1.5 H₂O. It doesn't depend on the face.", "r²SCAN+rVV10": 1.19, "HSE06-D3(BJ)": 1.09, "rev-vdW-DF2": 0.94, "RPBE": 0.67, "ωB97M-V": 1.2}, {"member": "bare bixbyite Sc₂O₃(111)", "note": "[Sc's share of the crystal] + 3 H(Me₂amd) → Sc(Me₂amd)₃ + 1.5 H₂O. It doesn't depend on the face.", "r²SCAN+rVV10": 2.23, "HSE06-D3(BJ)": 2.26, "rev-vdW-DF2": 2.05, "RPBE": 1.76, "ωB97M-V": 2.22}, {"member": "bare bixbyite Y₂O₃(111)", "note": "[Y's share of the crystal] + 3 H(Me₂amd) → Y(Me₂amd)₃ + 1.5 H₂O. It doesn't depend on the face.", "r²SCAN+rVV10": 2.19, "HSE06-D3(BJ)": 2.19, "rev-vdW-DF2": 2.04, "RPBE": 1.67, "ωB97M-V": 2.2}, {"member": "bare α-Al₂O₃(0001)", "note": "[Al's share of the crystal] + 3 H(Me₂amd) → Al(Me₂amd)₃ + 1.5 H₂O. It doesn't depend on the face.", "r²SCAN+rVV10": 1.84, "HSE06-D3(BJ)": 1.85, "rev-vdW-DF2": 1.59, "RPBE": 1.4, "ωB97M-V": 1.92}, {"member": "bare β-Ga₂O₃(010)", "note": "[Ga's share of the crystal] + 3 H(Me₂amd) → Ga(Me₂amd)₃ + 1.5 H₂O. It doesn't depend on the face. Its own record lists a doubt.", "r²SCAN+rVV10": 1.28, "HSE06-D3(BJ)": 1.19, "rev-vdW-DF2": 1.02, "RPBE": 0.87, "ωB97M-V": 1.35}], "agreement": {"margin": 0.03, "all methods but RPBE": {"on_each_member's_sign": {"agree": 5, "disagree": 0}, "on_each_pair's_order": {"agree": 9, "disagree": 0, "too_close_to_tell": 1}}, "all methods": {"on_each_member's_sign": {"agree": 5, "disagree": 0}, "on_each_pair's_order": {"agree": 9, "disagree": 0, "too_close_to_tell": 1}}, "HSE06-D3(BJ) against r²SCAN+rVV10": {"on_each_member's_sign": {"agree": 5, "disagree": 0}, "on_each_pair's_order": {"agree": 10, "disagree": 0}, "mean_difference": -0.03, "mean_absolute_difference_as_percent_of_the_mean_size": 2.6, "mean_absolute_difference_in_changes_between_members_as_percent_of_their_mean_size": 12.0}, "rev-vdW-DF2 against r²SCAN+rVV10": {"on_each_member's_sign": {"agree": 5, "disagree": 0}, "on_each_pair's_order": {"agree": 9, "disagree": 0, "too_close_to_tell": 1}, "mean_difference": -0.218, "mean_absolute_difference_as_percent_of_the_mean_size": 12.5, "mean_absolute_difference_in_changes_between_members_as_percent_of_their_mean_size": 9.7}, "ωB97M-V against r²SCAN+rVV10": {"on_each_member's_sign": {"agree": 5, "disagree": 0}, "on_each_pair's_order": {"agree": 9, "disagree": 0, "too_close_to_tell": 1}, "mean_difference": 0.032, "mean_absolute_difference_as_percent_of_the_mean_size": 2.1, "mean_absolute_difference_in_changes_between_members_as_percent_of_their_mean_size": 8.0}, "RPBE against r²SCAN+rVV10": {"on_each_member's_sign": {"agree": 5, "disagree": 0}, "on_each_pair's_order": {"agree": 10, "disagree": 0}, "mean_difference": -0.472, "mean_absolute_difference_as_percent_of_the_mean_size": 27.0, "mean_absolute_difference_in_changes_between_members_as_percent_of_their_mean_size": 10.0}}}]}